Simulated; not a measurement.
{"formula": "Cd2PdNpO6", "space_group": "C2/m", "property": "refractive index and optical absorption", "method": {"name": "r²SCAN by independent particles, moved to HSE06's gap, without excitons, local fields, phonons or spin–orbit coupling", "program": "dft", "known_error": "We have no test on magnets, and in our tests on 54 other crystals with direct gaps over 1.2 eV, it missed the refractive index measured below the gap by 3% on average."}, "notes": ["Spin–orbit coupling, which is left out, splits a partly filled f shell, and may change the gap and this spectrum markedly.", "The onsets share the error of HSE06's gap. We have no test on such magnets, and in our tests on four magnetic dioxides of actinides HSE06 missed the measured gap by 0.3 eV on average.", "Coordinates of k are in the reciprocal axes of the conventional cell.", "The remaining notes are on the crystal's structure and ground state.", "A partly filled 5f shell has several states in r²SCAN, and a calculation can end in one that is up to 0.1 eV per atom above the lowest, with another gap and another ranking of the magnetic orders.", "The ground state's moments on neptunium are the spins alone, without the orbital moments that spin–orbit coupling brings. The real moments on neptunium, and their order, may be quite different, or they may vanish.", "r²SCAN puts the filled 5f levels of neptunium too high and the empty ones too low, so the real gap may be much wider than r²SCAN's, as it was by 1.5 to 2 eV in our tests of three dioxides.", "r²SCAN can choose the wrong magnetic order, or give one to a crystal that really has none."], "caution": "Some of these results are doubtful; see the notes after them.", "structure": {"cell": {"a": 10.873, "b": 5.629, "c": 5.041, "beta": 116.11}, "sites": [["Cd", "4i", 0.2398, 0, 0.6852], ["Pd", "2a", 0, 0, 0], ["Np", "2d", 0, 0.5, 0.5], ["O", "4i", 0.3269, 0, 0.1607], ["O", "8j", 0.0918, 0.2384, 0.3241]], "relaxed_in": "r²SCAN", "starting_structure": "a calculated one from the Alexandria database"}, "values": {"refractive_index_at_long_wavelengths": 2.31, "electronic_permittivity": 5.33, "refractive_index_at_589_nm": 2.45, "refractive_index_at_589_nm_by_polarisation": {"at 5° from a": 2.3, "along b": 2.5, "nearly perpendicular to the ab plane": 2.53}, "birefringence_at_long_wavelengths": 0.198, "birefringence_at_589_nm": 0.229, "abbe_number": null, "onset_of_direct_absorption_at_1_per_μm_eV": 2.85, "onset_above_band_gap_eV": 0.48, "onset_of_direct_absorption_at_10_per_μm_eV": 3.27, "direct_absorption_at_589_nm_per_μm": 0, "efficiency_of_an_ideal_solar_cell_0.5_μm_thick_by_direct_absorption_percent": 6.9}, "ground_state": {"method": "r²SCAN", "program": "dft", "energy_above_hull_meV_per_atom": 29, "magnetic_order": "ferromagnetic", "kind_of_order_is_decided_in_this_method": false}, "notes_on_the_results": {"notes": ["Every transition is moved up by 1.32 eV, which makes the least direct gap 2.48 eV, as in HSE06. The band gap in HSE06 is 2.37 eV, and without a phonon or the flip of a spin nothing is absorbed between the two.", "The transition across r²SCAN's least direct gap, at the zone-boundary point k = (1, 0, −0.5), is forbidden or nearly so: its Kane energy 2|p|²/m is under 0.01 eV. The first transition at that point whose mean Kane energy is 1 eV or more lies 1.65 eV higher.", "Direct absorption that is under 1 per μm, but can still matter in a thick piece, begins at the least direct gap of 2.48 eV.", "Some polarisation reaches 1 per μm at 2.70 eV, and at 3.02 eV all of them do, a spread of 0.33 eV. The first polarisation lies along b and the last at 41° from a, 90° apart.", "Up to 9 eV, the mean ε₂, smoothed by 0.1 eV, has peaks of 4.1 at 3.6 eV and 5.6 at 6.4 eV.", "The mean index rises by 0.1456 from 656 to 486 nm, for an Abbe number of 9.9, which doesn't count, since the crystal absorbs at or near those wavelengths.", "Sunlight (AM1.5G) offers 7.9 mA/cm² above the band gap of 2.37 eV, of which a film 500 nm thick on a mirror, with no reflection at its front, absorbs 3.6 by direct transitions. With only the radiative loss of a perfect absorber with that gap, a film's efficiency would be 6.9%. That is as uncertain as the absorption near the edge.", "The shift exceeds the gap that it corrects, so the strength of the absorption near the edge is uncertain. Where that absorption is strong, the index is uncertain too, even at long wavelengths. In a magnet one shift for all transitions is crude, and those within an ion's own shell, which colour many such crystals, are missing. With Np, spin–orbit coupling could lower the edge by anything from almost nothing to about 1.2 eV, and no value from this spectrum is corrected for that. If p, d or f levels of Np form a band edge, spin–orbit coupling mixes them, which can brighten a weak or forbidden transition, though not one that parity forbids, and can shrink the spread between polarisations. r²SCAN misplaces the f levels of Np, so the transitions from or to them are unreliable.", "The remaining notes are on the crystal's structure and ground state.", "The magnetic order is undecided, since the lowest states are too close to rank with confidence.", "The gap depends on the order: in r²SCAN and on the same k-points, another state, with opposed spins and no net moment, has a gap that is 0.08 eV wider."]}, "run_times": {"this_property": ["HSE06 single point with band energies, 2 runs (10 atoms, 48 k-points, bands at 3 k-points, spin-polarised): 1.8 to 3.5 min each on 16 vCPUs (Intel Xeon).", "PBEsol+U single point, 2 runs (10 atoms, 24 k-points, spin-polarised): 5 s each on 4 vCPUs (AMD EPYC).", "PBEsol+U search for the lowest filling of the orbitals (10 atoms, 24 k-points, spin-polarised, light settings): 3.6 min on 4 vCPUs (Intel Xeon).", "r²SCAN single point with independent-particle optics, 2 runs (10 atoms, 320 k-points, spin-polarised): 35 s (1 k-point for the optics, 31 empty bands) and 7.0 min (48 empty bands, k·p interpolation between the k-points) on 16 vCPUs (Intel Xeon).", "Together these used 3.7 vCPU-hours."]}}